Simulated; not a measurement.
{"formula": "Y4Pd12Cu", "space_group": "Im-3m", "property": "relaxed structure and formation energy", "method": {"name": "r²SCAN", "program": "dft", "known_error": "On alloys and other crystals with few anions or none in our tests, it missed measured formation enthalpies by 0.05 eV per atom and volumes by 1.5% on average. Its competing phases and elements may have used any of our builds. Put on one zero, their energies agreed within 0.13 meV per atom in nine of ten, but about one magnetic run in fifty ended in another state."}, "notes": ["A learned potential took the relaxation's first steps, and DFT finished it. No distortion of lower symmetry was looked for, except any that an order of spins or orbitals brings, so the crystal may be unstable against one.", "The hull is built from a list of measured and predicted phases of these elements, in the same method. Most of those were relaxed by a learned potential and then loosely by DFT, which in a few left the potential's cell as it was.", "In our tests the cohesive energies of 22 transition metals missed by 0.4 eV per atom on average, and a compound carries its elements' errors in proportion.", "The states at the Fermi level are averaged over about 0.1 eV.", "A label such as Pd1 counts that element's sites, in the structure's order.", "The formation energy is relative to hcp Y (ferromagnetic in r²SCAN, unlike the real metal; the moments lower that metal by about 40 meV per Y atom), fcc Pd (ferromagnetic in r²SCAN, unlike the real metal; the moments lower that metal by about 10 meV per Pd atom) and fcc Cu.", "Our list of phases has no other structure of this formula, so none was compared."], "structure": {"cell": {"a": 8.375}, "sites": [["Y", "8c", 0.25, 0.25, 0.25], ["Pd", "12d", 0.25, 0, 0.5], ["Pd", "12e", 0.2877, 0, 0], ["Cu", "2a", 0, 0, 0]], "relaxed_in": "r²SCAN", "before_relaxation": {"source": "a calculated one from the Alexandria database", "space_group": "Im-3m", "cell": {"a": 8.466}, "sites": [["Y", "8c", 0.25, 0.25, 0.25], ["Pd", "12d", 0.25, 0, 0.5], ["Pd", "12e", 0.2882, 0, 0], ["Cu", "2a", 0, 0, 0]]}}, "values": {"formation_energy_eV_per_atom": -0.802, "energy_above_hull_meV_per_atom": 29, "cohesive_energy_eV_per_atom": 4.89, "band_gap_eV": 0.0, "states_at_fermi_level_per_eV_per_atom": 0.27, "unenhanced_sommerfeld_coefficient_mJ_per_K2_per_mol_of_atoms": 0.63, "density_g_per_cm3": 9.59, "volume_Å3_per_atom": 17.28, "magnetic_order": "none", "dimensions_of_bonding": 3, "is_polar": false, "nearest_neighbours_Å": {"Pd–Cu": 2.41, "Pd–Pd": 2.75, "Y–Pd": 2.96}, "neighbours": {"Y": "12 Pd (6 at 2.96 and 6 at 2.98 Å) [cuboctahedron]", "Pd1": "8 Pd (4 at 2.75 and 4 at 2.96 Å) and 4 Y at 2.96 Å [cuboctahedron]", "Pd2": "1 Cu at 2.41 Å, 4 Pd at 2.75 Å and 4 Y at 2.98 Å", "Cu": "6 Pd at 2.41 Å [octahedron]"}, "shortest_distances_of_other_pairs_Å": {"Y–Cu": 3.63}, "lowest_mixture_of_other_formulas": [{"formula": "YPd3", "space_group": "Pm-3m", "share_of_atoms": 0.941, "formation_energy_eV_per_atom": -0.883, "structure_is_from": "the Materials Project"}, {"formula": "Cu", "share_of_atoms": 0.059}], "energy_above_that_mixture_meV_per_atom": 29}, "notes_on_the_results": {"notes": ["The relaxed crystal is itself among the listed phases, one from Alexandria.", "No lower state came from starting with parallel spins."]}, "run_times": {"relaxation_and_ground_state": ["The learned potential PET-MAD, first guess at the structure, which DFT may not use (17 atoms): 10 s on 4 vCPUs (Intel Xeon).", "r²SCAN single point, 5 runs (17 atoms): from 10 s (5×5×5 k-mesh, light settings) to 27 s (5×5×5 k-mesh, spin-polarised, light settings) on 4 vCPUs (Intel Xeon), summing to 94 s.", "r²SCAN relaxation (17 atoms, 5×5×5 k-mesh, 5 steps): 11 s on 16 vCPUs (Intel Xeon).", "r²SCAN single point with band energies (17 atoms, 6×6×6 k-mesh, bands at 47 k-points): 12 s on 16 vCPUs (Intel Xeon).", "Together these used 13 vCPU-minutes."]}}